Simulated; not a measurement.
{"formula": "LaAg4Au", "space_group": "F-43m", "property": "optical response and colour of a metal", "method": {"name": "r²SCAN", "program": "dft", "known_error": "In our tests on 21 metals, its reflectance near 633 nm missed the measured one by 4 percentage points in the median, but by 19 to 28 in copper, TiN and AuAl₂, and in an earlier test by 38 in VN."}, "notes": ["The spectrum is that of independent particles, without local fields or spin–orbit coupling. The free electrons' damping isn't calculated, but taken as 0.1 eV. The transitions between bands are smeared by 0.1 eV, and their lifetimes, which would smooth peaks and dips, are left out.", "A reflectance is a flat surface's at normal incidence, and the colour is that of its mirror reflection in daylight. They and ε are means over polarisations. The film is free-standing and has that mean ε, and the sunlight is AM1.5G. The sphere is far smaller than the wavelength, and a value for a range is a mean over photon energy. The dip is the lowest clear local minimum from 390 to 750 nm, and its place is only rough.", "r²SCAN puts the filled d bands of Ag too high, so any transitions from them begin too low, in a true metal by some tenths of an eV. r²SCAN misplaces the f levels of La, so the transitions from or to them are unreliable.", "The lowest plasmon is taken as the first energy at which ε₁ rises through zero with an ε₂ under 2, or under 5 if that zero is sharp. The strongest peak of energy loss can lie far higher. Over 8 eV ε₁ often grazes zero, so the plasmon can be many eV wide, and another zero could have counted. Its energy hasn't been tested against measurement."], "values": {"unscreened_plasma_energy_of_free_electrons_eV": 3.04, "lowest_plasmon_eV": 9.66, "interband_onset_eV": null, "reflectance_percent": {"450 nm": 55, "550 nm": 46, "633 nm": 60, "650 nm": 61}, "permittivity_at_633_nm": {"ε1": -7.2, "ε2": 15}, "dip_in_reflectance": {"wavelength_nm": 560, "reflectance_percent": 46}, "interband_ε2": {"0.5 eV": 163, "0.75 eV": 53, "1 eV": 20, "1.25 eV": 6.9, "1.5 eV": 7.5, "2 eV": 14, "3 eV": 7.9, "5 eV": 5.6}, "plasmonic_quality_−ε1/ε2_at_633_nm": 0.47, "colour_CIELAB": {"L*": 76, "a*": 7, "b*": -3, "C*": 8}, "sunlight_absorbed_by_an_opaque_piece_percent": 39, "daylight_through_a_10_nm_film_percent": 33, "absorption_of_a_small_sphere_in_water_um2_per_um3": {"400 to 700 nm": 22, "700 to 1350 nm": 7.6}, "mean_interband_ε2_from_800_to_2500_nm": 37}, "structure": {"cell": {"a": 7.858}, "sites": [["La", "4a", 0, 0, 0], ["Ag", "16e", 0.6241, 0.6241, 0.6241], ["Au", "4c", 0.25, 0.25, 0.25]], "relaxed_in": "r²SCAN", "starting_structure": "a calculated one from the Alexandria database"}, "ground_state": {"method": "r²SCAN", "program": "dft", "energy_above_hull_meV_per_atom": 44, "magnetic_order": "none"}, "notes_on_the_results": {"notes": ["The mean ε₁ first rises through zero at 1.46 eV, but with an ε₂ of 6.3 that is too damped to count as a plasmon. The lowest zero that is sharp, or has little loss, is the plasmon at 9.66 eV.", "Up to 8 eV, the mean ε₂ of the transitions between bands has a local peak of 24 at 1.8 eV. It is already over 1 at 0.3 eV, the lowest energy that is looked at, so no onset is given. A clear window, in which it stays under 1 just above the plasmon, is looked for only where the plasmon lies under 5 eV.", "Between 0.5 and 5 eV, a small sphere of it in water absorbs with its most prominent peak at 1.42 eV, where its cross-section for each volume is 26 μm² per μm³ and ε is −3.2 + 5.9i. By 5 eV that cross-section has risen further, to 71. The sphere's plasmon needs ε₁ near −3.5 and a small ε₂."]}, "run_times": {"this_property": ["r²SCAN single point with independent-particle optics (6 atoms, 8×8×8 k-mesh, 102 bands, k·p interpolation between the k-points): 41 s on 4 vCPUs (AMD EPYC)."]}}